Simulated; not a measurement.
{"what": "The least recoil energy that knocks TiH off a surface, as in sputtering and in the ion step of plasma atomic layer etching", "surface": "bare TiN(100), then modified (added H: 6 in the cell, or 8.4 per nm²)", "kick": "It's given to the group TiH, led by its Ti, with ligands that it shared with its neighbours, along the outward normal.", "series": "Other records change the material, its ending, the modifier, its coverage, the kicked atoms or the angle.", "method": "Born–Oppenheimer molecular dynamics in plane-wave PAW DFT, with r²SCAN in VASP, a cutoff of 400 eV and no dipole correction. It has a shifted 2×2 mesh, Gaussian smearing of 0.2 eV, whose free energy it follows, and the PAW files H, N and Ti_pv.", "search": "The kicked atoms are given one common velocity, and the rest start still, at 0 K. Velocity Verlet moves them on VASP's forces, with no thermostat and a time step that keeps each move under about 0.1 Å. As bonds stretch, the electrons are solved again from spin-polarised starts, and a lower state is taken. A trial near the threshold then goes back to about where that state became the lower. The energy that it still gains is added to the outward motion of the kicked atoms and their ligands. A trial ends once the leading atom has turned back, or has come clear, with whatever it carries, by 2.5 Å more than the covalent radii's sum and at least 4 Å, or by 0.8 Å less once it's over the whole slab and pulled by under 0.2 eV/Å. One that does neither in 1.6 ps or 700 steps, or that nears the slab's next image, counts as not leaving. One that is clear counts as leaving if it has energy to spare. That is its kinetic energy along the normal, less the binding that remains and the numerical drift of the total energy, of which a hot molecule, or one with atoms that weren't kicked, is charged only its rise's share. The binding comes from the slab and the fragment calculated apart, each neutral and as it stands. Kicks are tried until one that takes it off and one that doesn't lie within 6%. That assumes that a stronger kick never does less, which can fail where the atom runs into others or can take them with it. Where that seemed likely, a weaker kick was tried too.", "limits": "This is one site and one direction, and counts only the first flight. What leaves is taken to be neutral, and the electrons stay in their lowest state that was found. Their total spin is free to change, which a real flight may be too quick for, and would then cost more. There are no vibrations, which would spread the threshold, and no spin–orbit coupling, which would lower it for a heavy open-shell atom. It isn't the ion energy at which sputtering begins, since an ion passes on only part of its energy, and that has to be turned outwards.", "check_against_measurements": "Three thresholds in r²SCAN were checked against electron-beam damage. A threshold's largest part is the energy to free an atom, which was checked by 24 elements' cohesive energies, without zero-point or spin–orbit terms. In r²SCAN those are a mean of 0.36 eV (6%) off, and the differences between elements 0.51 eV (25%), of which 94% have the right sign. The three thresholds meet the marks that were set beforehand, and those differences miss theirs, of 20%. Neither check has a surface of this sort, so it's unchecked.", "slab": "Ti₃₂H₆N₃₂, over 71 Å². The slab was cut from the bulk crystal, with 4 atomic layers. The lowest 2 are held at the bulk's places. The modified layer is the lowest, in r²SCAN+rVV10 in our DFT code, of those that learned potentials proposed after 6,311 trial structures. A plasma leaves a layer that is less ordered, and often thicker. Its lattice is r²SCAN+rVV10's, from our DFT code. Its free atoms were relaxed in r²SCAN in VASP, to a largest force of 0.04 eV/Å.", "threshold_in_r²SCAN": {"eV": 9.19, "between_eV": [8.94, 9.432], "found": "as the middle of those two kicks, to within 2.7%", "the_Ti_leaves_just_above_it_as": "Ti"}, "the_kicked_atoms": {"about": "In r²SCAN, before the kick. Bonds are judged by distance, up to 1.25 times the covalent radii's sum, but none is counted between a compound's cations, and only one for an H on a non-metal. Bader's charges scatter by about 0.1 e between like atoms.", "kicked_mass_Da": 48.9, "depth_of_the_Ti_under_the_highest_atom_Å": 2.95, "bonds_to_the_rest_Å": {"Ti–N": [1.98, 2.04, 2.1, 2.1], "H–Ti": [2.09, 2.26, 2.26, 2.31]}, "bonds_within_the_group_Å": {"Ti–H": [2.21]}, "Bader_charges_e": {"the_kicked_Ti": 1.69, "the_whole_group": 0.97, "mean_of_the_atoms_that_hold_it": {"N": -1.73, "Ti": 1.74}}}, "frozen_removal_energy": {"about": "The energy to take the kicked atoms far away with every atom frozen, theirs and the slab's, as single points on the r²SCAN structure. The slab and the free atoms are each neutral, and each the lowest that a few starting spins led to. The other methods start from r²SCAN's electronic states, and only rVV10 has long-range dispersion. Nothing relaxes, so it's more than a desorption energy.", "eV": {"r²SCAN": 9.47, "r²SCAN+rVV10": 9.82, "PBEsol": 10.91, "RPBE": 8.74}, "the_methods": "agree that it costs energy", "spread_eV": 2.17, "spread_%_of_r²SCAN's": 22.9, "moments_in_r²SCAN_μB": {"free TiH": 3, "the slab that is left": 0.1}}, "trials_in_r²SCAN": [{"kick_eV": 8.94, "outcome": "the Ti turned back", "kicked_atoms_that_the_Ti_left_behind": ["H"], "after_fs": 244, "steps_calculated": 164, "highest_rise_of_the_group's_centre_Å": 4.39, "gained_by_changes_of_spin_state_eV": 0.05, "drift_of_the_total_energy_%_of_the_kick": -1.1}, {"kick_eV": 9.432, "outcome": "Ti leaves", "kicked_atoms_that_the_Ti_left_behind": ["H"], "after_fs": 280, "steps_calculated": 189, "highest_rise_of_the_group's_centre_Å": 6.07, "kinetic_energy_along_the_normal_eV": 0.22, "binding_that_remains_eV": 0.11, "spare_eV": 0.08, "gained_by_changes_of_spin_state_eV": 0.04, "drift_of_the_total_energy_%_of_the_kick": 0.4}, {"kick_eV": 9.951, "outcome": "Ti leaves", "kicked_atoms_that_the_Ti_left_behind": ["H"], "after_fs": 145, "steps_calculated": 99, "highest_rise_of_the_group's_centre_Å": 4.99, "kinetic_energy_along_the_normal_eV": 1.05, "binding_that_remains_eV": 0.25, "spare_eV": 0.53, "gained_by_changes_of_spin_state_eV": 0.04, "drift_of_the_total_energy_%_of_the_kick": 2.8}, {"kick_eV": 13.56, "outcome": "Ti leaves", "kicked_atoms_that_the_Ti_left_behind": ["H"], "after_fs": 88, "steps_calculated": 64, "highest_rise_of_the_group's_centre_Å": 4.66, "kinetic_energy_along_the_normal_eV": 4.28, "binding_that_remains_eV": 0.31, "spare_eV": 3.96, "gained_by_changes_of_spin_state_eV": 0.01, "drift_of_the_total_energy_%_of_the_kick": 0.1}], "the_slowest_flight_that_left": {"about": "In r²SCAN, after the kick of 9.432 eV. The rise, the kinetic energy and the pull are along the normal, for the centre of mass of the kicked atoms with any ligands that hung on them, less any that have broken away. Their moment is that within the PAW spheres, which hold only part of it.", "columns": ["fs", "rise_Å", "kinetic_energy_eV", "the_cell's_potential_energy_eV", "pull_back_eV_per_Å", "moment_μB"], "rows": [[8.77, 0.52, 8.15, 1.23, 2.44, 0.72], [17.77, 1.01, 6.84, 2.17, 3.2, 1.17], [28.27, 1.52, 5.13, 3.61, 2.96, 1.66], [40.27, 2.02, 3.85, 4.9, 2.99, 1.83], [55.27, 2.54, 2.36, 6.1, 1.9, 1.82], [71.77, 3.02, 1.9, 6.86, 1.37, 2.2], [89.77, 3.53, 1.34, 7.22, 0.94, 2.34], [112.27, 4.01, 0.89, 7.64, 0.79, 2.39], [142.27, 4.51, 0.56, 7.88, 0.36, 2.47], [179.77, 5.02, 0.37, 7.96, 0.33, 2.46], [223.27, 5.51, 0.28, 7.98, 0.11, 2.5], [272.77, 6.0, 0.23, 8.07, 0.1, 2.51]], "hardest_pull_eV_per_Å": 3.61, "at_a_rise_of_Å": 0.43, "as_Ti_comes_clear": {"angle_from_the_normal_deg": 54, "kinetic_energy_of_its_sideways_motion_eV": 0.41, "kinetic_energy_of_the_slab_eV": 0.63, "largest_move_of_an_atom_of_the_slab_Å": 0.32}}, "tests_of_the_method": {"The frozen removal energy in r²SCAN on a shifted 4×4 mesh": {"eV": 9.53, "difference_eV": 0.05, "difference_%": 0.5}}, "structure": {"about": "In Å, with atoms counted from 0.", "cell": [[8.449, 0.0, 0.0], [0.0, 8.449, 0.0], [0.0, 0.0, 23.2]], "symbols": ["Ti", "Ti", "Ti", "Ti", "Ti", "Ti", "Ti", "Ti", "N", "N", "N", "N", "N", "N", "N", "N", "Ti", "Ti", "Ti", "Ti", "Ti", "Ti", "Ti", "Ti", "N", "N", "N", "N", "N", "N", "N", "N", "Ti", "Ti", "Ti", "Ti", "Ti", "Ti", "Ti", "Ti", "N", "N", "N", "N", "N", "N", "N", "N", "Ti", "Ti", "Ti", "Ti", "Ti", "Ti", "Ti", "Ti", "N", "N", "N", "N", "N", "N", "N", "N", "H", "H", "H", "H", "H", "H"], "positions": [[2.112, 4.224, 2.0], [4.224, 6.336, 2.0], [2.112, 0.0, 2.0], [4.224, 2.112, 2.0], [6.336, 4.224, 2.0], [0.0, 6.336, 2.0], [6.336, 0.0, 2.0], [0.0, 2.112, 2.0], [4.224, 4.224, 2.0], [6.336, 6.336, 2.0], [4.224, 0.0, 2.0], [6.336, 2.112, 2.0], [0.0, 4.224, 2.0], [2.112, 6.336, 2.0], [0.0, 0.0, 2.0], [2.112, 2.112, 2.0], [4.224, 4.224, 4.112], [6.336, 6.336, 4.112], [4.224, 0.0, 4.112], [6.336, 2.112, 4.112], [0.0, 4.224, 4.112], [2.112, 6.336, 4.112], [0.0, 0.0, 4.112], [2.112, 2.112, 4.112], [6.336, 4.224, 4.112], [0.0, 6.336, 4.112], [6.336, 0.0, 4.112], [0.0, 2.112, 4.112], [2.112, 4.224, 4.112], [4.224, 6.336, 4.112], [2.112, 0.0, 4.112], [4.224, 2.112, 4.112], [6.32, 4.172, 6.285], [0.0, 6.342, 6.263], [6.3, 0.049, 6.295], [0.0, 2.108, 6.294], [2.129, 4.172, 6.284], [4.224, 6.343, 6.309], [2.149, 0.049, 6.295], [4.225, 2.102, 6.195], [0.0, 4.233, 6.264], [2.104, 6.338, 6.263], [0.0, -0.007, 6.268], [2.116, 2.11, 6.277], [4.224, 4.218, 6.263], [6.345, 6.338, 6.263], [4.224, 0.005, 6.278], [6.332, 2.11, 6.277], [0.0, 4.247, 8.299], [2.088, 6.331, 8.278], [0.0, -0.021, 8.296], [1.976, 2.124, 8.468], [4.224, 4.356, 8.296], [6.36, 6.331, 8.278], [4.224, -0.16, 8.419], [6.473, 2.124, 8.469], [2.133, 4.218, 8.422], [4.224, 6.327, 8.479], [2.12, 0.006, 8.417], [4.221, 0.241, 10.6], [6.316, 4.218, 8.423], [0.0, 6.335, 8.434], [6.329, 0.006, 8.417], [0.0, 2.116, 8.469], [4.224, 2.149, 8.289], [4.208, -0.543, 11.248], [6.116, 2.138, 10.224], [2.335, 2.139, 10.224], [5.052, 0.828, 10.773], [3.4, 0.845, 10.762]], "held_atoms": [0, 1, 2, 3, 4, 5, 6, 7, 8, 9, 10, 11, 12, 13, 14, 15, 16, 17, 18, 19, 20, 21, 22, 23, 24, 25, 26, 27, 28, 29, 30, 31], "kicked_atoms": [52, 64], "direction_of_the_kick": [0, 0, 1], "moves_of_over_0.2_Å_by_the_end_of_the_trial_at_9.432_eV": {"Ti 52": [0.01, -2.6, 6.07], "N 56": [-0.17, -0.05, -0.15], "N 57": [0.0, 0.21, -0.13], "N 59": [0.0, 0.3, -0.06], "N 60": [0.17, -0.05, -0.15], "H 64": [0.0, -0.22, -0.11], "H 65": [0.02, 0.31, -0.04], "H 68": [0.02, 0.3, -0.12], "H 69": [-0.03, 0.27, -0.11]}}, "run_times": ["r²SCAN relaxation in VASP (70 atoms): 1,116 s on 32 vCPUs (AMD EPYC).", "single point in VASP (r²SCAN), 7 runs (68 to 70 atoms): 245 to 657 s each on 32 vCPUs (AMD EPYC).", "single points of a free atom or molecule in VASP, in several spin states (r²SCAN), 2 runs (1 to 2 atoms): 268 to 1,972 s each on 16 vCPUs (AMD EPYC).", "a leg of a r²SCAN trajectory in VASP, 19 runs (70 atoms): 1,814 to 9,224 s each on 32 vCPUs (AMD EPYC, Intel Xeon).", "single points in VASP (r²SCAN, r²SCAN+rVV10, PBEsol, RPBE), 2 runs (68 to 70 atoms): 295 to 363 s each on 32 vCPUs (AMD EPYC).", "single points of a free atom or molecule in VASP, in several spin states (r²SCAN, r²SCAN+rVV10, PBEsol, RPBE) (2 atoms): 448 s on 16 vCPUs (AMD EPYC).", "r²SCAN single point in VASP, with Bader's charges by critic2 (70 atoms): 270 s on 32 vCPUs (AMD EPYC)."]}